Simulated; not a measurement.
{"series": "Wet etching by H₂O₂, keeping its O–O bond, with 3 further water molecules: Sn(OH)₃ bound to a metal through O", "what_changes": "the group that leaves", "about": "These values are gathered from the members' own records, and the series may have further members that aren't given here. A pair of members is compared in the methods that have both. The methods disagree on it if two put it in opposite orders, each by more than any stated margin, and it's otherwise too close to tell if one is within that margin. Signs are counted likewise. A percentage is null where the mean size is within the margin. Agreement between methods doesn't show that they're right.", "quantities": [{"quantity": "the free-energy barrier at 25 °C, in kJ/mol, as the largest rise from the separate reactants, their complex or an intermediate", "methods_and_checks": ["Each cluster is a free molecule, whose name gives the bond that breaks after a dash, or as atoms 1 and 2 of its SMILES, and one step's rate isn't a film's etch rate. The functionals' values are def2-TZVPD single points by PySCF 2.15.1, in SMD water unless another continuum is named, on B3LYP-D4's structures, which a learned potential proposed, and with B3LYP-D4's vibrations. Any CCSD(T) is Psi4 1.11's DLPNO, with MP2's correction to the basis limit and ωB97M-V's solvation. The separate reactants are the cluster alone, and the etchant with its waters, each at 1 mol/L but for water, which is pure. Every method's barrier is along the path whose top is the lowest found by ωB97M-V, though it may start from a minimum beside that path, and every method's highest free energy is on that same path, which needn't be the lowest by the other methods. These calculations missed their check against measurements. ωB97M-V's barriers are 13 kJ/mol (17%) off on average for molecules in water, and order 49 of 53 clearly different pairs rightly, but its differences are about as far off as the measured ones are large. Against films' etch rates it's 27 kJ/mol (30%) off for Si, Ge and their compounds, and 44 (54%) too low for metals' oxides. It orders only 24 of 35 clear pairs of films rightly, and wrongly makes nitride faster than silica in dilute HF, and Ge slower than Si in H₂O₂.", "A metal starts with at most four neighbours here, fewer than it has in many solids, and so may react far more easily than its film. Its levels include its uptake of water, which is taken to be fast, so they aren't like for like with a nonmetal's. It can take up only the case's own few waters, which it shares with any second metal, so it may still have too few."], "members": [{"member": "Sn(OH)₃–OIn(OH)₂(H₂O)", "note": "Binding first.", "ωB97M-V": 53.8, "PBE0-D3(BJ)": 40.9, "r²SCAN-D4": 51.0, "LC-ωPBE-D3(BJ)": 50.1, "ωB97M-V in C-PCM": 53.8}, {"member": "Sn(OH)₃–OGa(OH)₂(H₂O)", "note": "Binding first.", "ωB97M-V": 53.7, "PBE0-D3(BJ)": 44.2, "r²SCAN-D4": 45.9, "LC-ωPBE-D3(BJ)": 48.2, "ωB97M-V in C-PCM": 66.4}, {"member": "Sn(OH)₃–OZn(OH)(H₂O)₂", "note": "Binding first.", "ωB97M-V": 51.3, "PBE0-D3(BJ)": 47.1, "r²SCAN-D4": 48.6, "LC-ωPBE-D3(BJ)": 53.1, "ωB97M-V in C-PCM": 48.6}, {"member": "Sn(OH)₃–OSn(OH)₃", "note": "Binding first.", "ωB97M-V": 41.2, "PBE0-D3(BJ)": 37.6, "r²SCAN-D4": 39.8, "LC-ωPBE-D3(BJ)": 41.9, "ωB97M-V in C-PCM": 40.6}], "agreement": {"margin": 4.0, "all methods": {"on_each_member's_sign": {"agree": 4, "disagree": 0}, "on_each_pair's_order": {"agree": 2, "disagree": 3, "too_close_to_tell": 1}}, "PBE0-D3(BJ) against ωB97M-V": {"on_each_member's_sign": {"agree": 4, "disagree": 0}, "on_each_pair's_order": {"agree": 2, "disagree": 0, "too_close_to_tell": 4}, "mean_difference": -7.55, "mean_absolute_difference_as_percent_of_the_mean_size": 15.1, "mean_absolute_difference_in_changes_between_members_as_percent_of_their_mean_size": 82.6}, "r²SCAN-D4 against ωB97M-V": {"on_each_member's_sign": {"agree": 4, "disagree": 0}, "on_each_pair's_order": {"agree": 3, "disagree": 0, "too_close_to_tell": 3}, "mean_difference": -3.68, "mean_absolute_difference_as_percent_of_the_mean_size": 7.4, "mean_absolute_difference_in_changes_between_members_as_percent_of_their_mean_size": 48.0}, "LC-ωPBE-D3(BJ) against ωB97M-V": {"on_each_member's_sign": {"agree": 4, "disagree": 0}, "on_each_pair's_order": {"agree": 3, "disagree": 0, "too_close_to_tell": 3}, "mean_difference": -1.67, "mean_absolute_difference_as_percent_of_the_mean_size": 5.8, "mean_absolute_difference_in_changes_between_members_as_percent_of_their_mean_size": 65.4}, "ωB97M-V in C-PCM against ωB97M-V": {"on_each_member's_sign": {"agree": 4, "disagree": 0}, "on_each_pair's_order": {"agree": 3, "disagree": 0, "too_close_to_tell": 3}, "mean_difference": 2.35, "mean_absolute_difference_as_percent_of_the_mean_size": 8.0, "mean_absolute_difference_in_changes_between_members_as_percent_of_their_mean_size": 116.4}}}, {"quantity": "the path's highest free energy above the separate reactants at 25 °C, in kJ/mol", "methods_and_checks": ["Each cluster is a free molecule, whose name gives the bond that breaks after a dash, or as atoms 1 and 2 of its SMILES, and one step's rate isn't a film's etch rate. The functionals' values are def2-TZVPD single points by PySCF 2.15.1, in SMD water unless another continuum is named, on B3LYP-D4's structures, which a learned potential proposed, and with B3LYP-D4's vibrations. Any CCSD(T) is Psi4 1.11's DLPNO, with MP2's correction to the basis limit and ωB97M-V's solvation. The separate reactants are the cluster alone, and the etchant with its waters, each at 1 mol/L but for water, which is pure. Every method's barrier is along the path whose top is the lowest found by ωB97M-V, though it may start from a minimum beside that path, and every method's highest free energy is on that same path, which needn't be the lowest by the other methods. These calculations missed their check against measurements. ωB97M-V's barriers are 13 kJ/mol (17%) off on average for molecules in water, and order 49 of 53 clearly different pairs rightly, but its differences are about as far off as the measured ones are large. Against films' etch rates it's 27 kJ/mol (30%) off for Si, Ge and their compounds, and 44 (54%) too low for metals' oxides. It orders only 24 of 35 clear pairs of films rightly, and wrongly makes nitride faster than silica in dilute HF, and Ge slower than Si in H₂O₂.", "A metal starts with at most four neighbours here, fewer than it has in many solids, and so may react far more easily than its film. Its levels include its uptake of water, which is taken to be fast, so they aren't like for like with a nonmetal's. It can take up only the case's own few waters, which it shares with any second metal, so it may still have too few."], "members": [{"member": "Sn(OH)₃–OIn(OH)₂(H₂O)", "ωB97M-V": -46.5, "PBE0-D3(BJ)": -38.6, "r²SCAN-D4": -65.2, "LC-ωPBE-D3(BJ)": -39.8, "ωB97M-V in C-PCM": -57.4}, {"member": "Sn(OH)₃–OGa(OH)₂(H₂O)", "ωB97M-V": -11.0, "PBE0-D3(BJ)": -12.6, "r²SCAN-D4": -34.7, "LC-ωPBE-D3(BJ)": -9.6, "ωB97M-V in C-PCM": -16.7}, {"member": "Sn(OH)₃–OZn(OH)(H₂O)₂", "ωB97M-V": -51.8, "PBE0-D3(BJ)": -44.4, "r²SCAN-D4": -68.4, "LC-ωPBE-D3(BJ)": -45.3, "ωB97M-V in C-PCM": -66.0}, {"member": "Sn(OH)₃–OSn(OH)₃", "ωB97M-V": -38.5, "PBE0-D3(BJ)": -26.0, "r²SCAN-D4": -57.7, "LC-ωPBE-D3(BJ)": -32.9, "ωB97M-V in C-PCM": -48.2}], "agreement": {"margin": 4.0, "all methods": {"on_each_member's_sign": {"agree": 4, "disagree": 0}, "on_each_pair's_order": {"agree": 5, "disagree": 0, "too_close_to_tell": 1}}, "PBE0-D3(BJ) against ωB97M-V": {"on_each_member's_sign": {"agree": 4, "disagree": 0}, "on_each_pair's_order": {"agree": 6, "disagree": 0}, "mean_difference": 6.55, "mean_absolute_difference_as_percent_of_the_mean_size": 19.9, "mean_absolute_difference_in_changes_between_members_as_percent_of_their_mean_size": 32.8}, "r²SCAN-D4 against ωB97M-V": {"on_each_member's_sign": {"agree": 4, "disagree": 0}, "on_each_pair's_order": {"agree": 5, "disagree": 0, "too_close_to_tell": 1}, "mean_difference": -19.6, "mean_absolute_difference_as_percent_of_the_mean_size": 52.9, "mean_absolute_difference_in_changes_between_members_as_percent_of_their_mean_size": 16.7}, "LC-ωPBE-D3(BJ) against ωB97M-V": {"on_each_member's_sign": {"agree": 4, "disagree": 0}, "on_each_pair's_order": {"agree": 6, "disagree": 0}, "mean_difference": 5.05, "mean_absolute_difference_as_percent_of_the_mean_size": 13.7, "mean_absolute_difference_in_changes_between_members_as_percent_of_their_mean_size": 12.9}, "ωB97M-V in C-PCM against ωB97M-V": {"on_each_member's_sign": {"agree": 4, "disagree": 0}, "on_each_pair's_order": {"agree": 6, "disagree": 0}, "mean_difference": -10.1, "mean_absolute_difference_as_percent_of_the_mean_size": 27.4, "mean_absolute_difference_in_changes_between_members_as_percent_of_their_mean_size": 20.5}}}, {"quantity": "the free energy of the whole reaction with the neutral reagent, between separate molecules with no explicit water at 25 °C, in kJ/mol", "methods_and_checks": ["Each cluster is a free molecule, whose name gives the bond that breaks after a dash, or as atoms 1 and 2 of its SMILES, and one step's rate isn't a film's etch rate. The functionals' values are def2-TZVPD single points by PySCF 2.15.1, in SMD water unless another continuum is named, on B3LYP-D4's structures, which a learned potential proposed, and with B3LYP-D4's vibrations. Any CCSD(T) is Psi4 1.11's DLPNO, with MP2's correction to the basis limit and ωB97M-V's solvation. The separate reactants are the cluster alone, and the etchant with its waters, each at 1 mol/L but for water, which is pure.", "Against eight measured equilibria, ωB97M-V's net reactions are 28 kJ/mol (109%) too favourable for the four in which HF replaces a borate's OH, and 6 (47%) off on average for the rest."], "members": [{"member": "Sn(OH)₃–OIn(OH)₂(H₂O)", "ωB97M-V": 19.0, "PBE0-D3(BJ)": 21.5, "r²SCAN-D4": 17.8, "LC-ωPBE-D3(BJ)": 22.2, "CCSD(T)": 22.5, "ωB97M-V in C-PCM": 23.8}, {"member": "Sn(OH)₃–OGa(OH)₂(H₂O)", "ωB97M-V": 18.3, "PBE0-D3(BJ)": 21.0, "r²SCAN-D4": 17.4, "LC-ωPBE-D3(BJ)": 21.9, "CCSD(T)": 19.5, "ωB97M-V in C-PCM": 23.4}, {"member": "Sn(OH)₃–OZn(OH)(H₂O)₂", "ωB97M-V": 18.9, "PBE0-D3(BJ)": 22.4, "r²SCAN-D4": 19.7, "LC-ωPBE-D3(BJ)": 20.9, "CCSD(T)": 19.5, "ωB97M-V in C-PCM": 29.9}, {"member": "Sn(OH)₃–OSn(OH)₃", "ωB97M-V": 8.7, "PBE0-D3(BJ)": 9.1, "r²SCAN-D4": 5.0, "LC-ωPBE-D3(BJ)": 11.4, "CCSD(T)": 12.4, "ωB97M-V in C-PCM": 11.3}], "agreement": {"margin": 4.0, "all methods": {"on_each_member's_sign": {"agree": 4, "disagree": 0}, "on_each_pair's_order": {"agree": 3, "disagree": 0, "too_close_to_tell": 3}}, "PBE0-D3(BJ) against ωB97M-V": {"on_each_member's_sign": {"agree": 4, "disagree": 0}, "on_each_pair's_order": {"agree": 3, "disagree": 0, "too_close_to_tell": 3}, "mean_difference": 2.27, "mean_absolute_difference_as_percent_of_the_mean_size": 14.0, "mean_absolute_difference_in_changes_between_members_as_percent_of_their_mean_size": 30.2}, "r²SCAN-D4 against ωB97M-V": {"on_each_member's_sign": {"agree": 4, "disagree": 0}, "on_each_pair's_order": {"agree": 3, "disagree": 0, "too_close_to_tell": 3}, "mean_difference": -1.25, "mean_absolute_difference_as_percent_of_the_mean_size": 10.2, "mean_absolute_difference_in_changes_between_members_as_percent_of_their_mean_size": 43.8}, "LC-ωPBE-D3(BJ) against ωB97M-V": {"on_each_member's_sign": {"agree": 4, "disagree": 0}, "on_each_pair's_order": {"agree": 3, "disagree": 0, "too_close_to_tell": 3}, "mean_difference": 2.87, "mean_absolute_difference_as_percent_of_the_mean_size": 17.7, "mean_absolute_difference_in_changes_between_members_as_percent_of_their_mean_size": 16.8}, "CCSD(T) against ωB97M-V": {"on_each_member's_sign": {"agree": 4, "disagree": 0}, "on_each_pair's_order": {"agree": 3, "disagree": 0, "too_close_to_tell": 3}, "mean_difference": 2.25, "mean_absolute_difference_as_percent_of_the_mean_size": 13.9, "mean_absolute_difference_in_changes_between_members_as_percent_of_their_mean_size": 36.8}, "ωB97M-V in C-PCM against ωB97M-V": {"on_each_member's_sign": {"agree": 4, "disagree": 0}, "on_each_pair's_order": {"agree": 3, "disagree": 0, "too_close_to_tell": 3}, "mean_difference": 5.88, "mean_absolute_difference_as_percent_of_the_mean_size": 36.2, "mean_absolute_difference_in_changes_between_members_as_percent_of_their_mean_size": 81.0}}}]}